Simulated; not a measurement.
{"formula": "MgCdPdO4", "space_group": "Imma", "property": "orbital make-up of the electronic states", "method": {"name": "r²SCAN, with Löwdin's projections of the states", "program": "our DFT code", "known_error": "In our tests on 61 crystals, our DFT code and VASP agreed within 0.05 eV on a centre and 1 point on a share nine times in ten, but another choice of orbitals often changes a share by 10 to 60% of itself, and typically moves a centre by 0.1 eV, or by 0.3 for an early metal's d and 0.7 for a metal's p."}, "notes": ["Our DFT code projects the states on free atoms' orbitals, made orthogonal by Löwdin's method, and our own script averages over energy, so counts and shares are approximate.", "A shell's centre is the mean energy of the middle 80% of its filled states, over all its element's atoms, and its marks are the means around their 10% and 90% points. Its count includes its share of the bonds, so a formally empty shell has one too.", "What a shell has below the lowest energy that is counted, as in the 2s bands of N, O and F, is left out, so its count can be short.", "In our tests against measurement (in arXiv:1505.05245 and arXiv:2007.11150), r²SCAN put the d states of Zn and Cd 1.6 to 3.2 eV too high.", "Energies are from the valence-band top, and states are counted down to −12 eV, or −17 for Cd 4d. A shell may have gaps between its marks, so its centre is a mean and needn't be a level. Weight in a distant band can pull a mark far out, and the centre too.", "The shares of the highest filled and the lowest empty state are means over any states that are degenerate with them. Those within 0.3 eV can differ, since a flatter band nearby can outweigh that state.", "The rest of the states lies in shells that aren't named, such as most elements' outer s, or in no orbital, as between the atoms. Most metals' empty p shells aren't projected on, so their neighbours' counts and shares take in part of that weight.", "The remaining notes are on the crystal's structure and ground state.", "The gap of an oxide of Zn, Cd, In or tetravalent Sn in r²SCAN is often half the real one."], "values": {"filled_shells": {"Cd 4d": {"electrons_per_atom": 9.9, "centre_eV": -6.76, "lower_mark_eV": -7.2, "upper_mark_eV": -4.5}, "Pd 4d": {"electrons_per_atom": 7.9, "centre_eV": -3.64, "lower_mark_eV": -6.1, "upper_mark_eV": -0.8}, "O 2p": {"electrons_per_atom": 5.1, "centre_eV": -2.73, "lower_mark_eV": -5.9, "upper_mark_eV": -0.6}}, "shares_within_0.3_eV_of_the_valence_band_top_percent": {"O 2p": 72, "Pd 4d": 22, "Cd 4d": 3, "the rest": 3}, "shares_within_0.3_eV_of_the_conduction_band_bottom_percent": {"Pd 4d": 46, "O 2p": 40, "Cd 4d": 1, "the rest": 14}, "shares_of_the_highest_filled_state_percent": {"O 2p": 76, "Pd 4d": 16, "Cd 4d": 5, "the rest": 2}, "shares_of_the_lowest_empty_state_percent": {"Pd 4d": 44, "O 2p": 25, "Cd 4d": 1, "the rest": 30}}, "structure": {"cell": {"a": 6.103, "b": 6.235, "c": 8.828}, "sites": [["Mg", "4c", 0.25, 0.25, 0.25], ["Cd", "4e", 0, 0.25, 0.6446], ["Pd", "4a", 0, 0, 0], ["O", "8h", 0, 0.0341, 0.2267], ["O", "8i", 0.2129, 0.25, 0.0091]], "relaxed_in": "r²SCAN", "starting_structure": "a guess, made by putting other elements into another crystal's structure, and relaxing or resizing it with learned potentials"}, "ground_state": {"method": "r²SCAN", "program": "our DFT code", "energy_above_hull_meV_per_atom": 5, "magnetic_order": "none"}, "run_times": {"this_property": ["Our DFT code, r²SCAN single point with density of states (14 atoms, 6×6×6 k-mesh, 13×13×13 k-mesh for the density of states): 46 s on 16 vCPUs (AMD EPYC)."]}}